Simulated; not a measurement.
{"formula": "CrBON", "space_group": "Pmc2_1", "property": "magnetic ground state among collinear orders", "method": {"name": "r²SCAN", "program": "dft", "known_error": "On insulators without a U in our tests, it told rightly whether a magnet has a net moment or is an antiferromagnet in 124 of 135, missed measured ordered moments by 0.4 μB on average, and gave an order to 9 of 22 that really have none. Its competing phases and elements may have used one too. Put on one zero, their energies agreed within 0.13 meV per atom in nine of ten, but about one magnetic run in fifty ended in another state."}, "notes": ["The moments are spins alone, and a site's is that within a sphere whose radius is about 0.4 of its atom's shortest bond."], "caution": "Some of these results are doubtful; see the notes after them.", "structure": {"cell": {"a": 2.653, "b": 5.465, "c": 4.601}, "sites": [["Cr", "2a", 0, 0.1144, 0], ["B", "2b", 0.5, 0.3907, 0.4247], ["O", "2a", 0, 0.255, 0.5251], ["N", "2b", 0.5, 0.3708, 0.0893]], "relaxed_in": "r²SCAN", "starting_structure": "a calculated one from the Open Quantum Materials Database"}, "values": {"magnetic_order": "antiferromagnetic", "kind_of_order_is_decided_in_this_method": true, "net_moment_μB_per_formula_unit": 0.0, "site_moments_μB": {"Cr": [2.58, -2.58], "O": [0.04, -0.04], "N": [0.1, -0.1]}, "list_of_orders": [{"order": "spins opposed in half of the Cr–Cr pairs at 2.67 Å, all at 2.74 Å and all at 4.60 Å", "energy_meV_per_magnetic_atom": -419}, {"order": "spins opposed in all of the Cr–Cr pairs at 2.67 Å, all at 2.74 Å and none at 4.60 Å", "energy_meV_per_magnetic_atom": -397}, {"order": "spins opposed in all of the Cr–Cr pairs at 2.67 Å, all at 2.74 Å and all at 4.60 Å", "energy_meV_per_magnetic_atom": -396}, {"order": "spins opposed in none of the Cr–Cr pairs at 2.67 Å, all at 2.74 Å and all at 4.60 Å", "energy_meV_per_magnetic_atom": -258}, {"order": "the ground state's order (spins opposed in none of the Cr–Cr pairs at 2.67 Å, all at 2.74 Å and none at 4.60 Å)", "energy_meV_per_magnetic_atom": -253}, {"order": "parallel spins (1.7 μB on Cr)", "energy_meV_per_magnetic_atom": 0}]}, "ground_state": {"method": "r²SCAN", "program": "dft", "energy_above_hull_meV_per_atom": 549}, "notes_on_the_results": {"notes": ["By their coarse meshes of k-points, the list's energies can be several meV off.", "Another structure of this formula, one from OQMD in space group Pmc2_1 too but with its atoms arranged differently, lies 227 meV per atom below the crystal.", "Spins are opposed in all of the Cr–Cr pairs at 2.62 Å and in none at 2.65 Å. The spins form alternating (012) layers, 2.1 Å apart. The pairs that O bridges at over 140° are Cr–O–Cr at 4.60 Å (143°), all parallel.", "This is the lowest state found from 23 collinear starts. The list's distances and energies, per Cr, are from rougher runs with fewer k-points, on one structure from earlier in the search, far from the final one. With the two compared states relaxed and with the full k-points, this state lies 421 meV per Cr below parallel spins. The order that is lowest in the list ends 5.6 meV per Cr above this one. The list leaves out further states, from −212 up.", "Without a U, the gap in r²SCAN of a compound with moments on an open d shell can be several times too narrow."]}}